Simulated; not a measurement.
{"formula": "MnCr2TeO8", "space_group": "Cmmm", "property": "refractive index and optical absorption", "method": {"name": "r²SCAN+U by independent particles, moved to HSE06's gap, without excitons, local fields, phonons or spin–orbit coupling", "program": "dft", "known_error": "We have no test on magnets, and in our tests on 54 other crystals with direct gaps over 1.2 eV, it missed the refractive index measured below the gap by 3% on average."}, "notes": ["HSE06 can hold up moments and open a false gap in a compound that is really a metal, as many with one d electron or a mixed valence are.", "The onsets share the error of HSE06's gap. In our tests on 44 magnetic insulators of 3d metals, HSE06 missed the measured gap, mostly an edge of absorption, by 0.7 eV on average, and was usually too wide.", "The remaining notes are on the crystal's structure and ground state.", "In our tests on oxides, the gap in r²SCAN with a U missed measured ones by 0.5 eV on average, and was about as often too wide as too narrow.", "r²SCAN+U can choose the wrong magnetic order, or give one to a crystal that really has none."], "caution": "Some of these results are doubtful; see the notes after them.", "values": {"refractive_index_at_long_wavelengths": 2.34, "electronic_permittivity": 5.48, "refractive_index_at_589_nm": 2.55, "refractive_index_at_589_nm_by_polarisation": {"along a": 2.57, "along b": 2.44, "along c": 2.64}, "birefringence_at_long_wavelengths": 0.171, "birefringence_at_589_nm": 0.206, "abbe_number": null, "onset_of_direct_absorption_at_1_per_μm_eV": 2.12, "onset_above_band_gap_eV": 0.63, "onset_of_direct_absorption_at_10_per_μm_eV": 3.47, "direct_absorption_at_589_nm_per_μm": 0.91, "efficiency_of_an_ideal_solar_cell_0.5_μm_thick_by_direct_absorption_percent": 13.9}, "structure": {"cell": {"a": 6.288, "b": 6.47, "c": 5.986}, "sites": [["Mn", "2a", 0, 0, 0], ["Cr", "4l", 0, 0.5, 0.2406], ["Te", "2d", 0, 0, 0.5], ["O", "4g", 0.2971, 0, 0], ["O", "4h", 0.302, 0, 0.5], ["O", "8n", 0, 0.1908, 0.2499]], "relaxed_in": "r²SCAN+U (U = 1.7 eV on Mn and 1 eV on Cr)", "starting_structure": "a calculated one from the Alexandria database"}, "ground_state": {"method": "r²SCAN+U", "program": "dft", "energy_above_hull_meV_per_atom": 36, "magnetic_order": "antiferromagnetic"}, "notes_on_the_results": {"notes": ["Every transition is moved up by 1.22 eV, which makes the least direct gap 1.83 eV, as in HSE06. The band gap in HSE06 is 1.49 eV, and without phonons nothing is absorbed between the two.", "The transition across r²SCAN+U's least direct gap is forbidden or nearly so: its Kane energy 2|p|²/m is under 0.01 eV. No transition at that point up to 3.0 eV higher has a mean Kane energy of 1 eV.", "Some polarisation reaches 1 per μm at 2.01 eV, and at 2.47 eV all of them do, a spread of 0.47 eV. By axis, it is first reached at 2.47 eV along a, 2.18 eV along b and 2.01 eV along c.", "Up to 9 eV, the mean ε₂, smoothed, has peaks of 0.79 at 2.6 eV, 5.2 at 3.7 eV, 5.3 at 6.2 eV and 5.7 at 7.6 eV.", "Light of 589 nm lies above the direct gap, so the index there is the real part of a complex one, which we haven't tested and which can change fast with the wavelength. The mean index rises by 0.0762 from 656 to 486 nm, for an Abbe number of 20.4, which doesn't count, since the crystal absorbs at or near those wavelengths.", "Sunlight (AM1.5G) offers 29.3 mA/cm² above the band gap of 1.49 eV, of which a film 500 nm thick on a mirror, with no reflection at its front, absorbs 12.9 by direct transitions. With only the radiative loss of a perfect absorber with that gap, a film's efficiency would be 13.9%. With so indirect a gap a real film also absorbs with a phonon's help, as silicon does, and could be far more efficient. That is as uncertain as the absorption near the edge.", "The shift exceeds the gap that it corrects, so the strength of the absorption near the edge is uncertain. Where that absorption is strong, the index is uncertain too, even at long wavelengths. In a magnet one shift for all transitions is crude, and those within an ion's own shell, which colour many such crystals, are missing. If p, d or f levels of Te form a band edge, spin–orbit coupling mixes them, which can brighten a weak or forbidden transition, though not one that parity forbids, and can shrink the spread between polarisations.", "The remaining notes are on the crystal's structure and ground state.", "In rougher runs, whose k-points may differ, another magnetic order has nearly the lowest one's energy, and a gap in r²SCAN+U that is about 0.3 eV wider."]}, "run_times": {"this_property": ["HSE06 single point with band energies (24 atoms, 36 k-points, bands at 7 k-points, spin-polarised): 50 s on 16 vCPUs (AMD EPYC).", "r²SCAN+U single point with independent-particle optics, 2 runs (24 atoms, 144 k-points, spin-polarised): 38 s (1 k-point for the optics, 60 empty bands) and 27 min (90 empty bands) on 16 vCPUs (AMD EPYC).", "Together these used 7.6 vCPU-hours."]}}